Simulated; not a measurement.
{"formula": "BaAg3F6", "space_group": "Cmmm", "property": "band gap and magnetic moments under pressure", "method": {"name": "r²SCAN, from cells of slightly less and more volume with the shape and atoms relaxed, at 0 K", "program": "dft", "known_error": "In our tests of r²SCAN on nine mostly stiff crystals without moments, the gap's dE/d ln V was on average 1.0 eV from the measured one and its dE/dP 7 meV per GPa, though a soft crystal's error per GPa can be many times that, and those tests say nothing of a magnet's slopes."}, "notes": ["The remaining notes are on the crystal's structure and ground state.", "r²SCAN can choose the wrong magnetic order, or give one to a crystal that really has none."], "caution": "Some of these results are doubtful; see the notes after them.", "values": {"gap_slope_with_pressure_meV_per_GPa": -40.4, "gap_slope_with_log_volume_eV": 2.07, "least_direct_gap_slope_with_log_volume_eV": 1.74, "log_moment_slope_with_log_volume": 1.15, "hydrostatic_bulk_modulus_GPa": 51.2}, "structure": {"cell": {"a": 7.766, "b": 11.432, "c": 4.081}, "sites": [["Ag", "2a", 0, 0, 0], ["Ag", "4f", 0.25, 0.25, 0.5], ["Ba", "2b", 0.5, 0, 0], ["F", "4j", 0, 0.3591, 0.5], ["F", "8p", 0.1991, 0.1242, 0]], "relaxed_in": "r²SCAN", "starting_structure": "a calculated one from the Alexandria database"}, "ground_state": {"method": "r²SCAN", "program": "dft", "energy_above_hull_meV_per_atom": 57, "band_gap_eV": 0.39, "magnetic_order": "antiferromagnetic"}, "notes_on_the_results": {"notes": ["With 1% less and more volume (steps of 0.01 in ln V), and the shape and atoms relaxed, in the same magnetic order, the pressure changes by +0.53 and −0.50 GPa, which is a bulk modulus of 51.2 GPa. Each 1% of volume changes a by 0.17%, b by 0.30% and c by 0.53%.", "The r²SCAN gap changes by −20 meV when squeezed and by +21 meV when stretched, so dE/d ln V is 2.07 eV and dE/dP is −40.4 meV per GPa.", "The least direct gap changes by −17 meV when squeezed and by +18 meV when stretched, so its dE/d ln V is 1.74 eV and its dE/dP is −34.0 meV per GPa.", "The integral of the spin density's size, which is 0.10 μB per atom, changes by −1.18% when squeezed and by +1.13% when stretched, so d ln m/d ln V is 1.15.", "Its elastic constants didn't settle whether the structure is mechanically stable, and these results are for it with its symmetry kept.", "The remaining notes are on the crystal's structure and ground state.", "Without a U, the gap in r²SCAN of a compound with moments on an open d shell can be several times too narrow."]}, "run_times": {"this_property": ["r²SCAN relaxation in a fixed cell, 6 runs (20 atoms, 128 k-points, spin-polarised): from 19 s (1 step) to 41 s (3 steps) on 16 vCPUs (AMD EPYC), summing to 3.1 min.", "r²SCAN single point with band energies, 3 runs (20 atoms, 128 k-points, spin-polarised): from 20 s (bands at 29 k-points) to 25 s (bands at 25 k-points) on 16 vCPUs (AMD EPYC), summing to 67 s.", "Together these used 67 vCPU-minutes."]}}